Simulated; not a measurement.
{"formula": "CrNi2Pt3", "space_group": "Cmmm", "property": "Bader charges", "method": {"name": "r²SCAN, with Bader's analysis of the density", "program": "our DFT code", "known_error": "In our tests on over 100 crystals, our DFT code's and VASP's mean charges of an element differed by 0.01 e in the median, and by about 0.3 e at most, in perchlorates, where our DFT code's match a calculation with all the electrons."}, "notes": ["Sites are numbered by element in the order of the structure's list, and are given only where an element's atoms differ by 0.05 e or more.", "A Bader charge is not an oxidation state: in a salt it's usually smaller, and in an alloy it also counts how the atoms share the space.", "Our own script averages the atoms' charges, and gives any maximum of the density on a bond between two like atoms of a non-metal or metalloid to those atoms.", "Electrons between the atoms, as in an electride, count as an atom's unless the density has a maximum there.", "The values leave out spin–orbit coupling.", "The remaining notes are on the crystal's structure and ground state.", "r²SCAN puts the magnetic metals Cr, Fe and Co too low in energy beside many of their compounds, so one that has been made can seem unstable, most of all where that element is among its competing phases.", "r²SCAN can give a metal moments that are too large, or that the real one lacks, and can choose the wrong order."], "structure": {"cell": {"a": 3.844, "b": 11.532, "c": 7.3}, "sites": [["Cr", "4i", 0, 0.3349, 0], ["Ni", "2a", 0, 0, 0], ["Ni", "2d", 0, 0, 0.5], ["Ni", "4j", 0, 0.3304, 0.5], ["Pt", "4l", 0, 0.5, 0.2552], ["Pt", "8n", 0, 0.1661, 0.2521]], "relaxed_in": "r²SCAN", "starting_structure": "a calculated one from the Alexandria database"}, "values": {"mean_charges_e": {"Cr": 1.09, "Ni": 0.36, "Pt": -0.6}, "charges_of_unlike_sites_e": {"Ni1": 0.3, "Ni2": 0.39, "Ni3": 0.39, "Pt1": -0.57, "Pt2": -0.62}, "mean_basin_volumes_Å3": {"Cr": 9.4, "Ni": 10.2, "Pt": 17.0}}, "ground_state": {"method": "r²SCAN", "program": "our DFT code", "energy_above_hull_meV_per_atom": 24, "magnetic_order": "ferrimagnetic"}, "run_times": {"this_property": ["Our DFT code, r²SCAN single point with Bader charges (24 atoms, 324 k-points, spin-polarised): 3.8 min on 16 vCPUs (AMD EPYC)."]}}